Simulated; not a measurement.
{"formula": "Bi6MgO8(SO4)2", "space_group": "C2", "property": "point defect", "of": {"defect": "Li on Mg's site"}, "method": {"name": "DD-RSH-CAM supercell at one k-point, with the atoms held where r²SCAN left them after a search in PBEsol, and corrected for its size", "program": "VASP 6.6.1, with our DFT code for the band gap and the permittivities, and pydefect 0.10.1 for the correction", "known_error": "Four deep acceptors' levels were 0.4 to 1.2 eV deeper than measured."}, "notes": ["Charges from +1 to −1 were calculated, in a supercell of 75 atoms whose images lie 11.3 Å apart. There, at one mean-value k-point, away from Γ, VASP relaxed nine defect structures with PBEsol, and then, with r²SCAN, the best at each charge that the defect held. A relaxation stops, often at its first step in the second functional, once it is predicted to gain under 4 meV more in the first or 8 meV in the second, and that gain is counted. One that runs out of steps may have up to 50 meV left. The size correction (after Kumagai and Oba) uses a static permittivity of 13 to 28 by axis.", "VASP then ran DD-RSH-CAM on four of the defect's structures and on the perfect cell, with the atoms held. Those are the states that were stable in r²SCAN or might become so, and the hybrid hasn't tested any other charge. The valence-band top is the perfect cell's highest level, moved by r²SCAN's step from its k-point to the true top, and the gap of 5.4 eV is DD-RSH-CAM's by our DFT code. These values leave out spin–orbit coupling, which narrows the ground state's gap by 0.33 eV. DD-RSH-CAM's share of exact exchange falls from 100% at short range to 24% at long range, which is the inverse of the crystal's electronic permittivity, and is half way between at 0.4 Å.", "This Li has no valence electron left to give once the defect's charge is −1, so at +1 the further holes are on the host's atoms. Only the nearest neighbours are listed, so longer bonds may be left out.", "The remaining notes are on the crystal's structure and ground state.", "With spin–orbit coupling a gap in r²SCAN is usually too narrow, so it needn't be nearer the real one than the gap without."], "caution": "Some of these results are doubtful; see the notes after them.", "structure": {"cell": {"a": 15.557, "b": 5.543, "c": 11.347, "beta": 131.85}, "sites": [["Bi", "4c", 0.0221, 0, 0.6947], ["Bi", "4c", 0.1535, 0.5054, 0.6457], ["Bi", "4c", 0.1608, 0.5787, 0.9906], ["Mg", "2a", 0, 0.9898, 0], ["S", "4c", 0.142, 0.4674, 0.2733], ["O", "2b", 0, 0.2774, 0.5], ["O", "2b", 0, 0.7558, 0.5], ["O", "4c", 0.0696, 0.4965, 0.3145], ["O", "4c", 0.093, 0.9313, 0.9436], ["O", "4c", 0.1061, 0.2437, 0.1776], ["O", "4c", 0.1192, 0.6775, 0.1723], ["O", "4c", 0.1622, 0.7286, 0.8111], ["O", "4c", 0.1729, 0.2339, 0.8141], ["O", "4c", 0.2348, 0.9551, 0.5871]], "relaxed_in": "r²SCAN", "starting_structure": "a guess, made by putting other elements into another crystal's structure, and relaxing or resizing it with learned potentials"}, "values": {"host_band_gap_eV": 5.36, "stable_charges": [1, 0, -1], "transition_levels": [{"charges": "+1/0", "above_valence_band_eV": 0.92, "below_conduction_band_eV": 4.44}, {"charges": "0/-1", "above_valence_band_eV": 1.71, "below_conduction_band_eV": 3.65}]}, "ground_state": {"method": "r²SCAN", "program": "our DFT code", "energy_above_hull_meV_per_atom": 0, "magnetic_order": "none"}, "notes_on_the_results": {"notes": ["As the Fermi level rises through the gap, the defect's charge goes from +1 to 0, then −1. (+1/0) lies 0.92 eV above the valence-band top and 4.44 eV below the conduction-band bottom. (0/−1) lies 1.71 eV above the valence-band top and 3.65 eV below the conduction-band bottom.", "Counting from the valence-band top, the study from r²SCAN's energies, in HSE06's gap of 4.3 eV, has (+1/0) unsettled at 0.61 eV; (0/−1) at 0.94 eV. That puts (0/−1) 3.36 eV below HSE06's conduction-band bottom. That study's energy at a charge of 0 isn't plain r²SCAN's, whose self-interaction tends to spread a carrier. The trapped hole's energy is taken from its orbital, as calculated in the same structure without that carrier.", "At a charge of −1, it has 4 O at 1.95 to 2.06 Å, where Mg had 6 O at 1.96 to 2.33 Å (of which 2 O are now 2.71 Å away), and lies 0.3 Å off the site. At a charge of 0, with one unpaired electron and 85% of the atoms' spin on one O, it has 4 O at 1.92 to 2.01 Å, where Mg had 6 O at 1.96 to 2.33 Å (of which 2 O are now 2.71 to 2.79 Å away), and lies 0.3 Å off the site. At a charge of +1, it has 4 O at 1.98 to 2.07 Å, where Mg had 6 O at 1.96 to 2.33 Å (of which 2 O are now 2.69 Å away), and lies 0.3 Å off the site.", "At a charge of 0, DD-RSH-CAM leaves a force of 1.1 eV/Å, net of any in the perfect cell, on an atom, so that state might gain up to some tenths of an eV by relaxing. With self-interaction taken out, the study in r²SCAN traps a hole 0.94 eV from the valence-band top, at a charge of 0. Methods can differ by half an eV or more on such a carrier, even on one structure.", "In the study in r²SCAN, the last hole at a charge of +1 is bound hardly more deeply, if at all, than one that traps itself in the perfect crystal, which gains 0.67 eV with its self-interaction avoided. So it may belong or pass to the host, and that charge may not be stable. In our tests on nine oxides of Zn, Cd or main-group metals, DD-RSH-CAM's gap was always wider than the measured one, by 0.7 eV on average. So this gap may be too wide, and levels may lie nearer one edge or both than is given.", "The remaining notes are on the crystal's structure and ground state.", "Without spin–orbit coupling, a wide gap in r²SCAN of an oxide of Bi is typically within about 10% of the measured edge of absorption."]}, "run_times": {"this_property": ["Our DFT code, r²SCAN DFPT permittivity and Born charges with their ground state (25 atoms, 24 k-points, further k-points of its own for the field's response): 30 s on 16 vCPUs (AMD EPYC).", "Our DFT code, RPA@r²SCAN dielectric matrix at one q-point with its ground state (25 atoms, 3 k-points, 1,520 empty bands, 150 eV screening cutoff): 81 s on 16 vCPUs (AMD EPYC).", "Our DFT code, DD-RSH-CAM single point (25 atoms, 24 k-points): 2.9 min on 16 vCPUs (AMD EPYC).", "Our DFT code, DD-RSH-CAM's screened stand-in single point with band energies (25 atoms, 24 k-points, bands at 1 k-point): 3.5 min on 16 vCPUs (AMD EPYC).", "Our DFT code, r²SCAN single point (25 atoms, 24 k-points): 19 s on 4 vCPUs (Intel Xeon).", "Our DFT code, HSE06 single point with band energies (25 atoms, 24 k-points, bands at 1 k-point): 2.5 min on 16 vCPUs (Intel Xeon).", "Our DFT code, r²SCAN single point with band energies (25 atoms, 72 k-points, bands at 4 k-points): 15 s on 16 vCPUs (Intel Xeon).", "Our DFT code, r²SCAN DFPT Γ-point phonons, permittivity and Born charges with their ground state (25 atoms, 24 k-points, further k-points of its own for the field's response): 2.3 min on 16 vCPUs (Intel Xeon).", "pydefect, finite-size charge corrections, 18 runs: 2 to 5 s each on 4 vCPUs (AMD EPYC), summing to 54 s.", "Its runs, timed or not, include those on the perfect crystal, and the semilocal search for the defect's structures."]}}